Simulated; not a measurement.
{"formula": "Ti2AgZn", "space_group": "P4/mmm", "property": "magnetic ground state among collinear orders", "method": {"name": "r²SCAN", "program": "dft", "known_error": "On metals with no moment on V to Ni or in an f shell in our tests, it told rightly whether a magnet has a net moment or is an antiferromagnet in 4 of 7, gave moments to 7 of 18 that have no magnetic order, and made weak magnets' moments several times too large. Its competing phases and elements may have used any of our builds. Put on one zero, their energies agreed within 0.13 meV per atom in nine of ten, but about one magnetic run in fifty ended in another state."}, "notes": ["The moments are spins alone, and a site's is that within a sphere whose radius is about 0.4 of its atom's shortest bond.", "r²SCAN can give a metal moments that are too large, or that the real one lacks, and can choose the wrong order."], "caution": "Some of these results are doubtful; see the notes after them.", "structure": {"cell": {"a": 2.841, "c": 8.037}, "sites": [["Ti", "2g", 0, 0, 0.2631], ["Ag", "1c", 0.5, 0.5, 0], ["Zn", "1d", 0.5, 0.5, 0.5]], "relaxed_in": "r²SCAN", "starting_structure": "a calculated one from the Alexandria database"}, "values": {"magnetic_order": "antiferromagnetic", "kind_of_order_is_decided_in_this_method": true, "net_moment_μB_per_formula_unit": 0.0, "site_moments_μB": {"Ti": [0.79, -0.79]}, "list_of_orders": [{"order": "the ground state's order (spins opposed in none of the Ti–Ti pairs at 2.83 Å, all at 3.83 Å and all at 4.26 Å)", "energy_meV_per_magnetic_atom": -10.1}, {"order": "spins opposed in none of the Ti–Ti pairs at 2.83 Å, none at 3.83 Å and all at 4.26 Å", "energy_meV_per_magnetic_atom": -10.0}, {"order": "spins opposed in none of the Ti–Ti pairs at 2.83 Å, all at 3.83 Å and none at 4.26 Å", "energy_meV_per_magnetic_atom": -5.7}, {"order": "parallel spins", "energy_meV_per_magnetic_atom": 0}]}, "ground_state": {"method": "r²SCAN", "program": "dft", "energy_above_hull_meV_per_atom": 60}, "notes_on_the_results": {"notes": ["By their coarse meshes of k-points, the list's energies can be several meV off.", "Spins are parallel out to 2.84 Å, and opposed in all of the Ti–Ti pairs at 3.81 Å and in none at 4.02 Å. The spins form alternating (001) layers, 3.8 to 4.2 Å apart.", "This is the lowest state found from 13 collinear starts. The list's distances and energies, per Ti, are from rougher runs with fewer k-points, on the structure relaxed from parallel spins. With the two compared states relaxed and with the full k-points, this state lies 9.8 meV per Ti below parallel spins. The list leaves out further states, from +43 up."]}}